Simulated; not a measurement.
{"title": "Si₂H₆(g) → SiH₃* + SiH₃*, at two bonded surface atoms (bare Ga and bare As) on GaAs(110)", "sort": "dissociative adsorption", "process": "epitaxy on GaAs from the vapour, or its doping, pretreatment or contamination", "equation": "Si₂H₆(g) → SiH₃* + SiH₃*", "surface": "GaAs(110): unreconstructed, and the face of cleavage rather than the usual one of growth. It is clean. The site is two bonded surface atoms (Ga and As), which are bare. In the equation, * marks a group on the surface.", "molecules": ["disilane"], "series": [{"series": "dissociative adsorption, as the reaction changes (crystal: GaAs; face: (110); cover of the other sites: none; at two bonded surface atoms (bare Ga and bare As))", "what_changes": "the reaction", "here": "Si₂H₆(g) → SiH₃* + SiH₃*"}, {"series": "dissociative adsorption, as the face changes (reaction: Si₂H₆(g) → SiH₃* + SiH₃*; crystal: GaAs; cover of the other sites: none)", "what_changes": "the face", "here": "(110), at two bonded surface atoms (bare Ga and bare As)"}, {"series": "dissociative adsorption, as the crystal changes (reaction: Si₂H₆(g) → SiH₃* + SiH₃*; face: (110); cover of the other sites: none; site: two bonded surface atoms)", "what_changes": "the crystal", "here": "GaAs, at two bonded surface atoms (bare Ga and bare As)"}, {"series": "dissociative adsorption, as the site changes (reaction: Si₂H₆(g) → SiH₃* + SiH₃*; crystal: GaAs; face: (110); cover of the other sites: none)", "what_changes": "the site", "here": "at two bonded surface atoms (bare Ga and bare As)"}], "method": {"slab": "The slab has 5 atomic layers, and was built at the bulk's r²SCAN+rVV10 lattice constants. Its lowest layer is held, as is the underside's ending of H. The top's reconstruction and cover were chosen, and weren't tested against others. For this record DFT relaxed all but the 24 held atoms of the slab's 72 (Ga₃₀As₃₀H₁₂), in a periodic cell of 11.98 by 11.30 Å at 90° (1.35 nm²) that is 27.5 Å high.", "dft": "Plane-wave PAW DFT in our DFT code, with a cutoff of 510 eV (around which the plane waves fade out), a 2×2 mesh of k-points shifted from Γ by 0.5 and 0.5 of a step, Gaussian smearing of 0.02 eV and a dipole correction. Each gas is one molecule in a box, at the same cutoff. Structures were converged on r²SCAN+rVV10's own forces, to 0.03 eV/Å unless a doubt says otherwise, by our optimiser, in which a learned potential only chooses the next point. Each energy is then a single point with a search for lower electronic states, magnetic ones included. The values in HSE06-D3(BJ), rev-vdW-DF2, RPBE and ωB97M-V are such single points on r²SCAN+rVV10's structures, and not those methods' own minima or saddles. RPBE has no dispersion term, so can put a state that dispersion binds, as it does a large adsorbed molecule, far too high. The values on a finer k-mesh are single points on the same structures. VASP 6.6.1 repeated r²SCAN+rVV10's single points, with its own PAW datasets and a cutoff of 600 eV.", "search": "Paths were searched with the potential PET-MAD (PET-MAD-S 1.6, learned from r²SCAN without spin), with D3(BJ) added. From 2 choices of reacting atoms it relaxed 102 poses with the bonds half made, tried to climb from 18 of them to saddles, and drove the bonds from 10 other starts, and found 14 paths, repeats included. The choices were of these sorts: SiH₃ goes to the Ga atom and SiH₃ to the As atom; SiH₃ goes to the As atom and SiH₃ to the Ga atom. 2 of the lowest paths were then tried in DFT. The record gives one that runs downhill from the gas if there is one, and otherwise the lowest, preferring those without side reactions. Each saddle has a negative curvature in DFT, and was followed down on both sides. A lower path, or another reaction altogether, may exist. Any barrier between the gas and the path's start wasn't searched for in DFT.", "zero_point_terms": "They are harmonic, from the vibrations of 14 atoms at and around the reacting bonds, with all the others held. Each is for r²SCAN+rVV10's own states, and needn't suit a method whose value is between others.", "warnings": "The optimiser's points go through the program's interface for dynamics, which can warn of a trajectory's energy whenever the search jumps to an unrelated structure. A real change of electronic state at a given structure shows against its single point, and is then listed as a doubt."}, "known_errors": ["This sort of step missed our check against measurements. Against 3 measured activation energies of hydrides' and HCl's sticking on Si(001) and Ge(001), with zero-point terms added and the lowest of our mechanisms for each, r²SCAN+rVV10 was off by 0.33 eV on average (98% of their mean size), and too low in each. On the same structures the error was 0.26 eV (77%) in HSE06-D3(BJ), 0.21 eV (62%) in rev-vdW-DF2, 0.19 eV (57%) in RPBE. An apparent activation energy of sticking is only a rough measure of the saddle's energy from the gas.", "In 94 random steps of this kind, a second search with two to four times the tries found a path more than 0.1 eV lower, or one with no barrier, in 6, where barriers averaged 1.0 eV. Six slower ones hadn't ended, and neither search can find a mechanism that wasn't among its routes.", "On our structures, mostly of non-metals, VASP's single points repeated 133 of r²SCAN+rVV10's barriers to 0.008 eV on average (1% of their mean size), and 159 reaction energies to 0.012 eV (1%). A finer k-mesh moved such values by under 0.01 eV on average (under 1%), and by 0.17 eV at most.", "Energies are electronic ones, extrapolated to no smearing, with no zero-point, thermal or entropy terms and no spin–orbit coupling. They hold for this slab and coverage, and the slab's size wasn't varied for this case."], "reacting_bonds": {"site_and_mechanism": "SiH₃ goes to the Ga atom and SiH₃ to the As atom", "bonds_to_form": ["Si73–Ga5", "Si74–As2"], "bonds_to_break": ["Si73–Si74"]}, "outcome": "One saddle was found on the path.", "values": [{"quantity": "barrier", "definition": "The energy of the saddle less that of the adsorbed complex. The path itself starts 0.21 eV above the latter, and no barrier between those two was calculated.", "eV": {"r²SCAN+rVV10": 1.43, "HSE06-D3(BJ)": 1.39, "rev-vdW-DF2": 1.4, "RPBE": 1.3, "ωB97M-V": 1.58, "r²SCAN+rVV10 on a finer k-mesh": 1.43, "r²SCAN+rVV10 in VASP": 1.45}, "agreement": "The slab's 4 methods with dispersion span 0.19 eV, or 13% of r²SCAN+rVV10's value.", "zero_point_term_to_add_eV": {"r²SCAN+rVV10": -0.05}}, {"quantity": "saddle's energy from the gas", "definition": "The energy of the saddle less that of the reactants apart. It's negative where the saddle lies below the gas's level.", "eV": {"r²SCAN+rVV10": 0.81, "HSE06-D3(BJ)": 0.55, "rev-vdW-DF2": 0.88, "RPBE": 1.57, "ωB97M-V": 0.9, "r²SCAN+rVV10 on a finer k-mesh": 0.81, "r²SCAN+rVV10 in VASP": 0.82}, "agreement": "The slab's 4 methods with dispersion agree on the sign, and span 0.35 eV, or 43% of r²SCAN+rVV10's value. RPBE, without dispersion, has the same sign as r²SCAN+rVV10.", "zero_point_term_to_add_eV": {"r²SCAN+rVV10": -0.02}}, {"quantity": "reverse barrier", "definition": "The energy of the saddle less that of the path's end.", "eV": {"r²SCAN+rVV10": 1.84, "HSE06-D3(BJ)": 1.86, "rev-vdW-DF2": 1.75, "RPBE": 1.63, "ωB97M-V": 2.05, "r²SCAN+rVV10 on a finer k-mesh": 1.84, "r²SCAN+rVV10 in VASP": 1.86}, "agreement": "The slab's 4 methods with dispersion span 0.30 eV, or 16% of r²SCAN+rVV10's value.", "zero_point_term_to_add_eV": {"r²SCAN+rVV10": -0.05}}, {"quantity": "largest rise", "definition": "Each method's own largest rise from one state to a later one, between the reactants and the products, among the states that it calculated. In r²SCAN+rVV10 it's from the adsorbed complex to the saddle.", "eV": {"r²SCAN+rVV10": 1.43, "HSE06-D3(BJ)": 1.39, "rev-vdW-DF2": 1.4, "RPBE": 1.57, "ωB97M-V": 1.58, "r²SCAN+rVV10 on a finer k-mesh": 1.43, "r²SCAN+rVV10 in VASP": 1.45}, "agreement": "The slab's 4 methods with dispersion span 0.19 eV, or 13% of r²SCAN+rVV10's value.", "zero_point_term_to_add_eV": {"r²SCAN+rVV10": -0.05}}, {"quantity": "adsorption energy", "definition": "The energy of the adsorbed complex less that of the reactants apart. It's negative where the gas binds, before it reacts. Only places near the reacting sites were searched.", "eV": {"r²SCAN+rVV10": -0.62, "HSE06-D3(BJ)": -0.83, "rev-vdW-DF2": -0.52, "RPBE": 0.26, "ωB97M-V": -0.68, "r²SCAN+rVV10 on a finer k-mesh": -0.62, "r²SCAN+rVV10 in VASP": -0.63}, "agreement": "The slab's 4 methods with dispersion agree on the sign, and span 0.31 eV, or 50% of r²SCAN+rVV10's value. RPBE, without dispersion, has the opposite sign to r²SCAN+rVV10.", "zero_point_term_to_add_eV": {"r²SCAN+rVV10": 0.03}}, {"quantity": "reaction energy", "definition": "The energy of the path's end less that of the reactants apart. It's negative where the step releases energy. The product is the minimum in which this path ends, and may not be the lowest.", "eV": {"r²SCAN+rVV10": -1.03, "HSE06-D3(BJ)": -1.31, "rev-vdW-DF2": -0.87, "RPBE": -0.06, "ωB97M-V": -1.14, "r²SCAN+rVV10 on a finer k-mesh": -1.03, "r²SCAN+rVV10 in VASP": -1.04}, "agreement": "The slab's 4 methods with dispersion agree on the sign, and span 0.44 eV, or 43% of r²SCAN+rVV10's value. RPBE, without dispersion, has the same sign as r²SCAN+rVV10.", "zero_point_term_to_add_eV": {"r²SCAN+rVV10": 0.03}}], "rate_constants": {"about": "log₁₀ of rates in s⁻¹ over one saddle at one site, by harmonic transition-state theory. Each takes its method's energies, and r²SCAN+rVV10's quantum vibrations of the atoms that the zero-point terms cover, with those under 50 cm⁻¹ raised to that. The spread is that of the methods with dispersion. It isn't the whole error, since tunnelling, other paths, anharmonic motion and the other atoms' entropy are left out. None is given where a barrier is too low for the theory, or from a molecule that the method binds by under 3kT. They haven't been checked against measurements, and aren't rates of growth or etching.", "tables": [{"of": "From the gas over the saddle. It's for a free site and an ideal gas at 1 Torr, and holds while adsorbed molecules mostly desorb again. None is given where they would mostly fill the site.", "rates": [{"celsius": 400, "log10_per_second": {"r²SCAN+rVV10": -4.6, "HSE06-D3(BJ)": -2.7, "rev-vdW-DF2": -5.2, "RPBE": -10.3, "ωB97M-V": -5.3}, "spread_in_decades": 2.6}, {"celsius": 550, "log10_per_second": {"r²SCAN+rVV10": -3.4, "HSE06-D3(BJ)": -1.8, "rev-vdW-DF2": -3.9, "RPBE": -8.1, "ωB97M-V": -4.0}, "spread_in_decades": 2.2}, {"celsius": 700, "log10_per_second": {"r²SCAN+rVV10": -2.6, "HSE06-D3(BJ)": -1.2, "rev-vdW-DF2": -2.9, "RPBE": -6.5, "ωB97M-V": -3.0}, "spread_in_decades": 1.8}]}, {"of": "From the adsorbed complex over the saddle. The molecule can desorb instead, so this doesn't rank gases by how readily they react.", "rates": [{"celsius": 400, "log10_per_second": {"r²SCAN+rVV10": 2.0, "HSE06-D3(BJ)": 2.3, "rev-vdW-DF2": 2.2, "RPBE": null, "ωB97M-V": 0.8}, "spread_in_decades": 1.5}, {"celsius": 550, "log10_per_second": {"r²SCAN+rVV10": 3.9, "HSE06-D3(BJ)": 4.2, "rev-vdW-DF2": 4.1, "RPBE": null, "ωB97M-V": 3.0}, "spread_in_decades": 1.2}, {"celsius": 700, "log10_per_second": {"r²SCAN+rVV10": 5.2, "HSE06-D3(BJ)": 5.4, "rev-vdW-DF2": 5.4, "RPBE": null, "ωB97M-V": 4.4}, "spread_in_decades": 1.0}]}, {"of": "Backwards from the path's end over the saddle.", "rates": [{"celsius": 400, "log10_per_second": {"r²SCAN+rVV10": -1.1, "HSE06-D3(BJ)": -1.3, "rev-vdW-DF2": -0.4, "RPBE": 0.5, "ωB97M-V": -2.6}, "spread_in_decades": 2.2}, {"celsius": 550, "log10_per_second": {"r²SCAN+rVV10": 1.3, "HSE06-D3(BJ)": 1.2, "rev-vdW-DF2": 1.9, "RPBE": 2.6, "ωB97M-V": 0.1}, "spread_in_decades": 1.8}, {"celsius": 700, "log10_per_second": {"r²SCAN+rVV10": 3.0, "HSE06-D3(BJ)": 2.9, "rev-vdW-DF2": 3.5, "RPBE": 4.1, "ωB97M-V": 2.0}, "spread_in_decades": 1.5}]}]}, "notes": ["A separate search over sites and conformers found no product of this equation alone that lies more than 0.05 eV below this path's."], "states": {"about": "All of these are r²SCAN+rVV10's, unless a key names another method. An atom's number is its place in the cell, and a bonded neighbour is any atom within about 1.3 times the sum of the covalent radii, which at a saddle can be a mere contact. Energies count from the surface before the step, with any arriving gas far away. An imaginary wavenumber is from DFT's curvature along a direction that the optimiser's model gave, so its size is a lower limit. Stiff vibrations are the harmonic ones above 1300 cm⁻¹, of the atoms around the reacting bonds alone. Bader's charges are left out where their basins were doubtful, and on a slab with covalent bonds between like atoms, where their signs can mislead. Löwdin's are on another scale, and are too positive by the electrons that their orbitals miss, as their mean shows. A slab's gap and edges are those of the whole thin slab at its k-points, surface states and underside included, so they aren't the material's own. Those points omit Γ, so they can overstate even the slab's gap, and serve only to compare states. Where a molecule has no bound empty level, its LUMO is a state of its box. The dipole is the whole cell's, and is positive where its positive end is on top.", "in_order": [{"state": "the surface before the step", "is": "a minimum", "bonded_neighbours_Å": {"As2": "Ga5 2.42, Ga4 2.42, Ga14 2.47", "Ga5": "As17 2.41, As2 2.42, As3 2.42"}, "bader_charges_e": {"As2": -0.63, "Ga5": 0.68}, "loewdin_charges_e": {"As2": -0.15, "Ga5": 0.26, "mean of all atoms": 0.03}, "gap_eV": {"r²SCAN+rVV10": 1.73, "HSE06-D3(BJ)": 2.11}, "band_edges_from_the_vacuum_eV": {"r²SCAN+rVV10": {"highest_filled": -5.48, "lowest_empty": -3.75}, "HSE06-D3(BJ)": {"highest_filled": -5.66, "lowest_empty": -3.54}}, "dipole_e_Å": -0.12}, {"state": "the arriving gas", "is": "a molecule of Si₂H₆", "lengths_Å": {"Si73–Si74": 2.34}, "stiff_vibrations_per_cm": [2209, 2214, 2215, 2216, 2224, 2225], "bonded_neighbours_Å": {"Si73": "H78 1.48, H79 1.48, H80 1.48, Si74 2.34", "Si74": "H77 1.48, H76 1.48, H75 1.48, Si73 2.34"}, "loewdin_charges_e": {"Si73": 0.4, "Si74": 0.4, "mean of all atoms": 0.05}, "homo_lumo_gap_eV": {"r²SCAN+rVV10": 7.19, "HSE06-D3(BJ)": 7.45}}, {"state": "the adsorbed complex", "is": "a minimum off the path, the lowest that was found with the gas whole, which may lie at another site", "energy_eV": -0.62, "lengths_Å": {"Si73–Si74": 2.35, "H77–Ga5": 2.13, "H78–Ga4": 2.14}, "stiff_vibrations_per_cm": [2048, 2069, 2210, 2218, 2225, 2232], "bonded_neighbours_Å": {"Ga4": "As16 2.42, As2 2.43, As1 2.43", "Ga5": "As17 2.42, As2 2.43, As3 2.43", "Si73": "H79 1.48, H80 1.48, H78 1.51, Si74 2.35", "Si74": "H75 1.48, H76 1.48, H77 1.51, Si73 2.35", "H77": "Si74 1.51", "H78": "Si73 1.51"}, "bader_charges_e": {"Ga4": 0.71, "Ga5": 0.71, "Si73": 2.04, "Si74": 2.04, "H77": -0.69, "H78": -0.69, "sum over the atoms from the gas": 0.0}, "loewdin_charges_e": {"Ga4": 0.21, "Ga5": 0.21, "Si73": 0.44, "Si74": 0.44, "H77": -0.09, "H78": -0.09, "mean of all atoms": 0.03}, "gap_eV": {"r²SCAN+rVV10": 1.79, "HSE06-D3(BJ)": 2.18}, "dipole_e_Å": 0.14}, {"state": "the path's start", "is": "a minimum", "energy_eV": -0.41, "lengths_Å": {"Si73–Ga5": 3.28, "Si74–As2": 3.79, "Si73–Si74": 2.35}}, {"state": "the saddle", "is": "a saddle", "energy_eV": 0.81, "lengths_Å": {"Si73–Ga5": 2.75, "Si74–As2": 2.48, "Si73–Si74": 2.62}, "angles_deg": {"Si74–Si73–Ga5": 88, "Si73–Si74–As2": 77}, "imaginary_wavenumber_per_cm": 175, "stiff_vibrations_per_cm": [1552, 1939, 2092, 2132, 2155, 2175], "bonded_neighbours_Å": {"As2": "Ga4 2.41, Ga14 2.45, Ga5 2.46, Si74 2.48", "Ga5": "H78 1.79, As17 2.42, As3 2.42, As2 2.46, Si73 2.75", "Si73": "H79 1.50, H80 1.50, H78 1.62, Si74 2.62, Ga5 2.75", "Si74": "H76 1.49, H77 1.50, H75 1.52, As2 2.48, Si73 2.62"}, "bader_charges_e": {"As2": -0.84, "Ga5": 0.8, "Si73": 1.62, "Si74": 2.36, "sum over the atoms from the gas": -0.07}, "loewdin_charges_e": {"As2": -0.09, "Ga5": 0.18, "Si73": 0.29, "Si74": 0.46, "mean of all atoms": 0.03}, "gap_eV": {"r²SCAN+rVV10": 1.48, "HSE06-D3(BJ)": 1.92}, "dipole_e_Å": -0.24, "other_bonds_since_the_reactants": "Ga5–H78 formed"}, {"state": "the path's end", "is": "a minimum", "energy_eV": -1.03, "lengths_Å": {"Si73–Ga5": 2.4, "Si74–As2": 2.34, "Si73–Si74": 4.42}, "stiff_vibrations_per_cm": [2172, 2179, 2182, 2187, 2212, 2237], "bonded_neighbours_Å": {"As2": "Si74 2.34, Ga4 2.44, Ga14 2.46, Ga5 2.56", "Ga5": "Si73 2.40, As17 2.46, As3 2.46, As2 2.56", "Si73": "H78 1.49, H79 1.49, H80 1.49, Ga5 2.40", "Si74": "H77 1.48, H76 1.49, H75 1.49, As2 2.34"}, "bader_charges_e": {"As2": -1.0, "Ga5": 0.56, "Si73": 2.0, "Si74": 2.53, "sum over the atoms from the gas": 0.42}, "loewdin_charges_e": {"As2": -0.07, "Ga5": 0.03, "Si73": 0.34, "Si74": 0.52, "mean of all atoms": 0.03}, "gap_eV": {"r²SCAN+rVV10": 1.8, "HSE06-D3(BJ)": 2.19}, "dipole_e_Å": -0.09}]}, "structures": {"about": "Positions in Å of the reacting groups and the atoms that hold them, with the vacuum along +z. The slab is periodic in its plane, so two bonded atoms may be printed a cell apart. The minima and saddles are r²SCAN+rVV10's.", "the path's start": "As2 3.98 1.13 15.47; As3 7.99 1.15 15.49; Ga4 1.99 2.33 14.83; Ga5 5.98 2.40 14.91; Ga14 3.99 -0.06 13.32; As17 5.99 4.16 13.25; Si73 5.07 3.78 17.74; Si74 5.32 1.79 18.95; H75 3.98 1.20 19.20; H76 6.17 0.82 18.22; H77 5.96 2.10 20.26; H78 5.91 3.74 16.48; H79 3.67 4.00 17.29; H80 5.55 4.98 18.47", "the saddle": "As2 4.01 1.33 15.19; As3 8.02 1.12 15.50; Ga4 1.88 2.39 14.79; Ga5 6.13 2.57 15.08; Ga14 3.96 -0.12 13.21; As17 6.01 4.18 13.27; Si73 5.39 2.66 17.73; Si74 4.36 0.27 17.40; H75 3.37 -0.83 17.02; H76 5.66 -0.45 17.37; H77 3.85 0.53 18.79; H78 6.02 3.58 16.56; H79 4.26 3.60 17.96; H80 6.45 2.99 18.74", "the path's end": "As2 4.03 1.38 15.13; As3 7.97 1.15 15.52; Ga4 1.83 2.39 14.82; Ga5 6.15 2.80 15.37; Ga14 4.00 -0.12 13.18; As17 6.00 4.12 13.31; Si73 5.60 3.81 17.48; Si74 3.86 -0.20 16.85; H75 2.63 -1.02 16.67; H76 5.04 -1.09 16.76; H77 3.83 0.48 18.16; H78 6.25 5.11 17.78; H79 4.13 3.97 17.58; H80 6.01 2.84 18.54"}, "run_times": ["relaxations with the learned potential PET-MAD and D3(BJ) (72 atoms): 32 s on 8 vCPUs (AMD EPYC).", "search for the step's paths with the learned potential PET-MAD and D3(BJ) (80 atoms): 1,952 s on 16 vCPUs (AMD EPYC).", "r²SCAN+rVV10 relaxation in our DFT code, with the learned potential PET-MAD choosing the steps, 6 runs (72 to 80 atoms): 53 to 201 s each on 16 vCPUs (AMD EPYC, Intel Xeon).", "r²SCAN+rVV10 single point in our DFT code, with a search for lower electronic states, 9 runs (72 to 80 atoms): 120 to 397 s each on 16 vCPUs (AMD EPYC, Intel Xeon).", "r²SCAN+rVV10 relaxation of a molecule in our DFT code, with the learned potential PET-MAD choosing the steps (8 atoms): 16 s on 8 vCPUs (AMD EPYC).", "r²SCAN+rVV10 single point of a molecule in our DFT code, with a search for lower electronic states, 2 runs (8 atoms): 19 to 25 s each on 8 vCPUs (AMD EPYC).", "r²SCAN+rVV10 search for saddles and their ends in our DFT code, with the learned potential PET-MAD choosing the steps (80 atoms): 1,159 s on 16 vCPUs (AMD EPYC).", "search for the lowest product with the learned potential PET-MAD and D3(BJ) (80 atoms): 154 s on 16 vCPUs (Intel Xeon).", "rev-vdW-DF2 single point of a molecule in our DFT code, with a search for lower electronic states (8 atoms): 11 s on 8 vCPUs (AMD EPYC).", "RPBE single point of a molecule in our DFT code, with a search for lower electronic states (8 atoms): 6 s on 8 vCPUs (AMD EPYC).", "HSE06-D3(BJ) single point of a molecule in our DFT code, with a search for lower electronic states (8 atoms): 13 s on 8 vCPUs (AMD EPYC).", "ωB97M-V single point of a molecule in our DFT code, with a search for lower electronic states (8 atoms): 54 s on 8 vCPUs (AMD EPYC).", "rev-vdW-DF2 single point in our DFT code, with a search for lower electronic states (72 atoms): 117 s on 16 vCPUs (AMD EPYC).", "RPBE single point in our DFT code, with a search for lower electronic states (72 atoms): 109 s on 16 vCPUs (AMD EPYC).", "HSE06-D3(BJ) single point in our DFT code, with a search for lower electronic states (72 atoms): 21 s on one H200.", "ωB97M-V single point in our DFT code, with a search for lower electronic states (72 atoms): 57 s on one H200.", "r²SCAN+rVV10 single point in our DFT code, with a search for lower electronic states (72 atoms): 382 s on 32 vCPUs (Intel Xeon).", "rev-vdW-DF2 single points on 3 structures in our DFT code, with a search for lower electronic states (80 atoms): 342 s on 16 vCPUs (AMD EPYC).", "RPBE single points on 3 structures in our DFT code, with a search for lower electronic states (80 atoms): 260 s on 16 vCPUs (AMD EPYC).", "HSE06-D3(BJ) single points on 3 structures in our DFT code, with a search for lower electronic states (80 atoms): 78 s on one H100.", "ωB97M-V single points on 3 structures in our DFT code, with a search for lower electronic states (80 atoms): 195 s on one H100.", "r²SCAN+rVV10 single points on 3 structures in our DFT code, with a search for lower electronic states (80 atoms): 1,349 s on 32 vCPUs (Intel Xeon).", "r²SCAN+rVV10 force constants by finite differences in our DFT code, 4 runs (72 to 80 atoms): 669 to 2,559 s each on 16 vCPUs (AMD EPYC, AMD EPYC 9755).", "r²SCAN+rVV10 force constants by finite differences in our DFT code (8 atoms): 80 s on 8 vCPUs (AMD EPYC)."]}